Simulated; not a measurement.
{"formula": "FePt4Ag", "space_group": "P4/mmm", "property": "Bader charges", "method": {"name": "r²SCAN, with Bader's analysis of the density", "program": "our DFT code", "known_error": "In our tests on over 100 crystals, our DFT code's and VASP's mean charges of an element differed by 0.01 e in the median, and by about 0.3 e at most, in perchlorates, where our DFT code's match a calculation with all the electrons."}, "notes": ["Sites are numbered by element in the order of the structure's list, and are given only where an element's atoms differ by 0.05 e or more.", "A Bader charge is not an oxidation state: in a salt it's usually smaller, and in an alloy it also counts how the atoms share the space.", "Our own script averages the atoms' charges, and gives any maximum of the density on a bond between two like atoms of a non-metal or metalloid to those atoms.", "Electrons between the atoms, as in an electride, count as an atom's unless the density has a maximum there.", "The values leave out spin–orbit coupling.", "The remaining notes are on the crystal's structure and ground state.", "r²SCAN puts the magnetic metals Cr, Fe and Co too low in energy beside many of their compounds, so one that has been made can seem unstable, most of all where that element is among its competing phases.", "r²SCAN can give a metal moments that are too large, or that the real one lacks, and can choose the wrong order."], "caution": "The crystal's structure or ground state is in some doubt; see the notes after the results.", "values": {"mean_charges_e": {"Fe": 0.86, "Pt": -0.28, "Ag": 0.25}, "charges_of_unlike_sites_e": {"Pt1": -0.17, "Pt2": -0.39}, "mean_basin_volumes_Å3": {"Fe": 9.7, "Pt": 16.6, "Ag": 14.5}}, "structure": {"cell": {"a": 2.75, "c": 11.993}, "sites": [["Fe", "1a", 0, 0, 0], ["Pt", "2g", 0, 0, 0.3225], ["Pt", "2h", 0.5, 0.5, 0.1508], ["Ag", "1d", 0.5, 0.5, 0.5]], "relaxed_in": "r²SCAN", "starting_structure": "a calculated one from the Alexandria database"}, "ground_state": {"method": "r²SCAN", "program": "our DFT code", "energy_above_hull_meV_per_atom": 76, "magnetic_order": "ferromagnetic", "kind_of_order_is_decided_in_this_method": false}, "notes_on_the_results": {"notes": ["The remaining notes are on the crystal's structure and ground state.", "The magnetic order is undecided, since the lowest states are too close to rank with confidence."]}, "run_times": {"this_property": ["Our DFT code, r²SCAN single point with Bader charges (6 atoms, 1,296 k-points, spin-polarised): 79 s on 4 vCPUs (AMD EPYC)."]}}